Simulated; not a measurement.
{"formula": "Bi2MnS4", "space_group": "C2/m", "property": "vacancy", "of": {"defect": "Bi vacancy", "site": ["Bi", "4i", 0.2189, 0, 0.3694], "charge": 0}, "method": {"name": "r²SCAN supercell, relaxed in a fixed cell", "program": "dft", "known_error": "In 25 pure metals the vacancy's energy was 0.3 eV from the measured one on average and up to 1.1 eV off, and five vacancies other than O's in compounds with a gap were 0.2 to 1.1 eV too low; no alloy or metallic compound was checked, and of magnetic compounds only two oxides, whose O vacancies were 0.3 and 0.9 eV too high."}, "notes": ["It is in an antiferromagnetic supercell of 84 atoms that repeats every 11.7 Å.", "In the compound the chemical potential of Bi is at most its element's, and wherever it is lower, the vacancy costs less by as much.", "Only the neutral defect was calculated, though in a crystal with a gap a charged one may cost less.", "An element's sites are numbered in the order in which the structure lists them.", "The values leave out spin–orbit coupling.", "The remaining notes are on the crystal's structure and ground state.", "Without spin–orbit coupling, the gap in r²SCAN of a compound of Pb, Bi or Po can be far wider than the real one, as it is in PbTe and Bi₂Te₃.", "With spin–orbit coupling a gap in r²SCAN is usually too narrow, so it needn't be nearer the real one than the gap without.", "r²SCAN can choose the wrong magnetic order, or give one to a crystal that really has none."], "caution": "The crystal's structure or ground state is in some doubt; see the notes after the results.", "structure": {"cell": {"a": 12.699, "b": 3.924, "c": 14.888, "beta": 115.04}, "sites": [["Bi", "4i", 0.2189, 0, 0.3694], ["Bi", "4i", 0.3507, 0, 0.1378], ["Mn", "2a", 0, 0, 0], ["Mn", "2c", 0, 0, 0.5], ["S", "4i", 0.0096, 0, 0.1699], ["S", "4i", 0.165, 0, 0.6754], ["S", "4i", 0.3436, 0, 0.9595], ["S", "4i", 0.3954, 0, 0.5493]], "relaxed_in": "r²SCAN", "starting_structure": "a calculated one from the Open Quantum Materials Database"}, "values": {"formation_energy_with_its_atom_put_in_its_element_eV": 2.28, "the_same_with_no_atom_moved_eV": 3.46, "element_as": "rhombohedral Bi (space group R-3m)", "change_of_net_moment_muB": 1.0}, "ground_state": {"method": "r²SCAN", "program": "dft", "energy_above_hull_meV_per_atom": 4, "magnetic_order": "antiferromagnetic"}, "notes_on_the_results": {"notes": ["Of the sites that DFT relaxed, the cheapest is Bi1. In the unrelaxed cell, electrons or holes crowd the bands, for which our own rough estimate has taken 0.19 eV off. Without such corrections, relaxing gains 1.37 eV.", "Relaxing moves the nearest atoms: 6 S by between 0.61 Å inwards and 0.32 Å outwards. The distances that shorten by 0.4 Å or more, to under 3.6 Å, are 1 S–S from 3.67 to 2.05 Å and 1 Bi–S from 3.47 to 3.05 Å.", "The crystal's gap in r²SCAN is 1.31 eV, and the vacancy leaves 1.0 empty states in it, about 0.5 eV above the valence band.", "A learned potential (PET-OMat) gave DFT its first guesses. It also pushed the atoms around this vacancy to look for other minima, and the lowest that it reached in that way led DFT to the form that counts. Such a search can miss a still lower one. 16 further starting structures for DFT had a new bond between two of the vacancy's anions, or one anion moved into the empty site. Those gave no clearly lower form. Also relaxed: Bi2 from a starting structure with bonded anions, 0.04 eV higher (its largest move is S's 0.86 Å and its shortest new contact is S–S at 2.05 Å); Bi2 from a starting structure with bonded anions, 0.06 eV higher (its largest move is S's 0.85 Å and its shortest new contact is S–S at 2.05 Å); Bi2 from its first guess, 0.10 eV higher (its largest move is Bi's 0.38 Å); Bi2 from the undistorted crystal, 0.20 eV higher; Bi1 from its first guess, 0.21 eV higher; Bi2 from a starting structure with bonded anions, 0.50 eV higher; Bi2 from a starting structure with bonded anions, 0.51 eV higher; Bi1 from a starting structure with bonded anions, 0.61 eV higher; Bi2 from a starting structure with an anion in the empty site, 1.36 eV higher; Bi2 from a starting structure with an anion in the empty site, 1.38 eV higher; Bi1 from a starting structure with an anion in the empty site, 1.48 eV higher.", "The remaining notes are on the crystal's structure and ground state.", "In its magnetic order, a distortion shifts atoms by up to 0.01 Å, which is averaged out in the structure that is given.", "The ground state's band edges weren't searched for again with spin–orbit coupling, so its gap with that may be too wide."]}, "run_times": {"this_property": ["The learned potential PET-OMat, relaxations of a supercell with a vacancy (83 atoms, 2 defect positions): 61 s on 16 vCPUs (AMD EPYC).", "r²SCAN relaxation in a fixed cell, 21 runs (4 k-points, spin-polarised): from 69 s (84 atoms, 5 steps) to 6.6 min (83 atoms, 19 steps) on 16 vCPUs (AMD EPYC), summing to 69 min.", "r²SCAN single point, 15 runs (spin-polarised): from 10 s (28 atoms, 12 k-points) to 81 s (83 atoms, 8 k-points) on 16 vCPUs (AMD EPYC), summing to 12 min.", "Together these used 22 vCPU-hours.", "Its runs, timed or not, include those on the perfect crystal, but not any shared ones behind its element's energy."]}}